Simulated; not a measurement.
{"formula": "Sr2MgSb2", "space_group": "Cmc2_1", "property": "point defect", "of": {"defect": "Li on Sr's site", "site": ["Sr", "4a", 0, 0.0293, 0]}, "method": {"name": "r²SCAN+rVV10 supercell at one k-point, searched from several starting structures in PBEsol, corrected for its size, and set against HSE06's band edges", "program": "VASP 6.6.1, with our DFT code for the band edges and the permittivity, and pydefect 0.10.1 for the correction", "known_error": "Twenty-four acceptors' levels were 0.26 eV from measured ones on average, and mostly too deep; formation energies were 0.5 eV off for Schottky and Frenkel pairs, nearly all in halides, and a like calculation of neutral oxygen vacancies was 0.8 eV off."}, "notes": ["Charges from +1 to −1 were calculated, in a supercell of 50 atoms whose images lie 12.2 Å apart. There, at one mean-value k-point, away from Γ, VASP relaxed eleven defect structures with PBEsol, and then, with r²SCAN+rVV10, the best at each charge that the defect held. A relaxation stops, often at its first step in the second functional, once it is predicted to gain under 4 meV more in the first or 8 meV in the second, and that gain is counted. One that runs out of steps may have up to 50 meV left. The size correction (after Kumagai and Oba) uses a static permittivity of 13.9 to 14.4 by axis. Of two sites it is on the one that is lowest at a charge of −1, by 0.33 eV in PBEsol. Its other charges were started only there, and on another site its levels may differ.", "Only the nearest neighbours are listed, so longer bonds may be left out.", "The remaining notes are on the crystal's structure and ground state.", "Without spin–orbit coupling, a narrow gap in r²SCAN+rVV10 of a compound of Sb, Te, Hg or Tl can be too wide as well as too narrow.", "With spin–orbit coupling a gap in r²SCAN+rVV10 is usually too narrow, so it needn't be nearer the real one than the gap without."], "values": {"host_band_gap_eV": 1.36, "stable_charges": [0, -1], "transition_levels": [{"charges": "0/-1", "above_valence_band_eV": 0.05, "below_conduction_band_eV": 1.32, "kind": "shallow acceptor"}], "formation_energy_with_fermi_level_at_valence_band_top_eV": {"+1": 2.12, "0": 1.47, "-1": 1.52}, "formation_energy_with_fermi_level_in_mid_gap_eV": 0.84, "growth_for_these_energies": {"favours_the_defect": "most", "chemical_potentials_from_elements_at_0_K_eV": {"Li": -1.06, "Sr": -1.85}, "in_equilibrium_with": ["solid SrMg₂Sb₂ from the Materials Project", "solid Sr₅Sb₄ (structure by analogy)", "solid LiSrSb from the Materials Project"]}}, "structure": {"cell": {"a": 4.766, "b": 17.834, "c": 7.938}, "sites": [["Sr", "4a", 0, 0.0293, 0], ["Sr", "4a", 0, 0.2027, 0.3264], ["Mg", "4a", 0, 0.4051, 0.1545], ["Sb", "4a", 0, 0.1713, 0.7423], ["Sb", "4a", 0, 0.4364, 0.7891]], "relaxed_in": "r²SCAN+rVV10", "starting_structure": "a calculated one, made by putting other elements into a structure from the Materials Project or the Crystallography Open Database and relaxing it with the learned potential PET-OMat"}, "ground_state": {"method": "r²SCAN+rVV10", "program": "our DFT code", "energy_above_hull_meV_per_atom": 0, "magnetic_order": "none"}, "notes_on_the_results": {"notes": ["Aligned by the mean electrostatic potential, HSE06's valence-band top lies 0.17 eV below r²SCAN+rVV10's, and its conduction-band bottom 0.05 eV above r²SCAN+rVV10's, whose gap is 1.15 eV with the supercell's settings. These values leave out spin–orbit coupling, which narrows the ground state's gap by 0.16 eV. Unless it is said below, a deep level stays put while those edges move, so its depth changes by that edge's shift.", "The level (0/−1) is shallow: no deeper state of its hole was found by a search that began in PBEsol, and a hydrogen-like model with a calculated band mass of 0.68 free-electron masses binds it by roughly 0.046 eV. No positive state was found to be stable in the gap (though the crossing (+1/−1) lies only 0.30 eV inside the valence band).", "At a charge of −1, it has 5 Sb at 2.91 to 3.49 Å and 4 Mg at 3.47 to 3.54 Å, where Sr had 5 Sb at 3.26 to 3.36 Å and 4 Mg at 3.48 to 3.82 Å.", "At a charge of +1 it or the atoms near it can rearrange, but the best such structure that was found misses being stable by 0.65 eV where it comes nearest: it has 5 Sb at 2.84 to 3.50 Å and 3 Mg at 3.03 to 3.74 Å, where Sr had 5 Sb at 3.26 to 3.36 Å and 4 Mg at 3.48 to 3.82 Å (of which 1 Mg is now 4.79 Å away), and lies 0.5 Å off the site, and 2 Sb atoms have moved 0.9 Å towards the defect's site, and two Sb have formed a bond of 3.23 Å."]}, "run_times": {"this_property": ["Our DFT code, r²SCAN single point, 2 runs (10 atoms): 13 s (36 k-points) and 25 s (144 k-points) on 4 vCPUs (AMD EPYC).", "Our DFT code, r²SCAN single point with band energies, 3 runs (10 atoms, 36 k-points): from 17 s (bands at 11 k-points) to 43 s (bands at 62 k-points) on 4 vCPUs (AMD EPYC), summing to 80 s.", "Our DFT code, HSE06 single point with band energies (10 atoms, 48 k-points, bands at 2 k-points): 97 s on 16 vCPUs (Intel Xeon).", "Our DFT code, r²SCAN single point with band energies (10 atoms, 72 k-points, bands at 4 k-points): 14 s on 4 vCPUs (Intel Xeon).", "Our DFT code, r²SCAN DFPT Γ-point phonons, permittivity and Born charges with their ground state (10 atoms, 80 k-points, 270-point k-mesh for the density and further k-points of its own for the field's response): 3.3 min on 16 vCPUs (Intel Xeon).", "pydefect, finite-size charge corrections, 10 runs: 2 to 4 s each on 4 vCPUs (Intel Xeon), summing to 30 s.", "Its runs, timed or not, include those on the perfect crystal, and any on an element, but not those behind its hull of competing phases."]}}